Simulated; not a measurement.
{"material": "amorphous As₂₈Ga₁₂Ge₁₁Se₄₉", "nominal_atomic_percent": {"As": 28.0, "Ga": 12.0, "Ge": 11.0, "Se": 49.0}, "how_its_cells_were_made": "A learned potential (a NEP) cooled 6 melts of about 100 atoms (starting temperature 1200 K) at 0.7 K/ps, under 0.3 GPa, and another, PET-MAD, annealed them. VASP, in r²SCAN+rVV10 without spin, then relaxed each glass's atoms and volume at 0 K. The melts were cooled under a load, which was chosen to bring six trial glasses near their measured densities. So fast a quench leaves more disorder than a real glass has, and the composition may really crystallise or unmix.", "cell": "Number 4 of 6. One cell's values scatter about the glass's.", "atoms_in_the_cell": {"As": 28, "Ga": 12, "Ge": 11, "Se": 49}, "structure": {"method": "A learned potential's quench, last relaxed in r²SCAN+rVV10 by our DFT code.", "cubic_cell_side_angstrom": 13.896, "positions_angstrom": {"As": [[5.77, 4.69, 10.81], [10.94, 13.01, 8.48], [7.61, 5.04, 9.27], [8.66, 10.34, 7.85], [9.81, 12.19, 4.97], [6.99, 6.76, 7.5], [4.78, 3.02, 9.24], [4.24, 12.16, 4.46], [0.64, 12.97, 7.55], [7.12, 4.49, 4.43], [8.79, 12.75, 7.18], [5.04, 3.92, 0.03], [6.73, 12.9, 9.22], [12.37, 12.39, 6.54], [3.98, 6.28, 10.09], [1.81, 10.82, 7.11], [10.77, 10.59, 9.19], [3.82, 1.44, 10.93], [7.81, 12.32, 3.44], [3.19, 2.45, 13.13], [1.95, 9.89, 4.62], [3.05, 4.59, 8.49], [12.06, 10.01, 7.12], [4.2, 10.87, 7.87], [1.41, 3.88, 10.19], [0.71, 9.57, 8.97], [9.95, 9.83, 5.76], [1.95, 4.54, 12.65]], "Ga": [[10.17, 5.96, 0.05], [9.91, 2.8, 6.16], [4.04, 7.47, 0.83], [1.0, 9.24, 12.26], [13.52, 2.05, 4.99], [7.49, 11.95, 12.74], [2.75, 11.34, 1.07], [10.66, 6.05, 3.74], [13.11, 6.66, 9.69], [7.16, 7.96, 12.99], [13.25, 4.35, 1.75], [0.12, 7.27, 3.92]], "Ge": [[10.31, 0.62, 12.94], [2.04, 4.29, 4.23], [13.35, 1.15, 13.13], [7.17, 6.43, 2.65], [13.1, 10.2, 1.51], [7.36, 1.18, 0.91], [0.69, 12.83, 13.35], [2.66, 2.08, 6.71], [8.17, 2.62, 8.64], [9.49, 6.36, 10.39], [9.68, 9.34, 1.29]], "Se": [[9.74, 12.37, 12.17], [0.66, 3.67, 6.37], [10.82, 11.22, 2.05], [2.35, 7.57, 4.77], [5.42, 7.98, 2.74], [4.53, 13.25, 8.09], [11.24, 1.57, 4.67], [0.17, 6.54, 1.66], [11.08, 8.15, 13.77], [11.92, 1.12, 11.26], [4.87, 7.94, 12.56], [2.04, 9.02, 0.68], [11.75, 0.77, 0.96], [7.72, 5.88, 0.3], [8.73, 2.39, 13.29], [0.86, 7.35, 8.1], [10.77, 4.44, 1.9], [5.76, 2.62, 1.92], [5.2, 7.78, 8.7], [7.25, 1.18, 10.36], [9.04, 7.92, 3.28], [0.63, 12.38, 1.86], [1.54, 1.5, 10.15], [4.74, 11.27, 2.33], [13.64, 3.67, 13.22], [5.59, 5.56, 5.98], [13.26, 11.1, 12.42], [6.17, 13.54, 4.71], [6.03, 13.55, 13.69], [7.49, 9.96, 0.5], [3.85, 2.73, 4.68], [10.91, 7.05, 8.66], [2.96, 12.58, 12.9], [10.5, 2.8, 8.48], [7.57, 2.1, 6.42], [12.41, 6.2, 5.27], [5.01, 10.2, 5.69], [1.28, 0.18, 5.48], [10.52, 4.86, 11.86], [6.05, 11.3, 10.94], [2.55, 9.71, 10.5], [8.84, 0.44, 2.6], [8.41, 8.33, 11.0], [3.32, 5.14, 1.29], [9.19, 5.15, 5.5], [13.12, 4.24, 9.54], [0.62, 2.59, 2.79], [13.58, 7.24, 11.98], [13.46, 9.73, 4.12]]}}, "density": {"method": "The volume that VASP's r²SCAN+rVV10 gave after the learned potential's quench.", "known_error": "It was about 4% under the measured density in 32 chalcogenide glasses and films.", "g_per_cm3": 4.7}, "thermal_conductivity": {"method": "Calculated by the harmonic theory of Allen and Feldman, in r²SCAN+rVV10 without spin, by our plane-wave PAW DFT code. That relaxed the cell's atoms again at its volume, to 0.003 eV/Å, and found its force constants by perturbation theory, at 420 eV and Γ. They were interpolated to 4×4×4 wavevectors, with the long-ranged forces of the Born charges. A mode's diffusivity sums its couplings to the others by the heat flux, and we gave that sum's delta function a Gaussian's standard deviation of 0.43 meV, which is four spacings of the lower half of the modes. The modes have Bose–Einstein statistics, and the structure is frozen at every temperature. Anharmonicity, the long free paths of sound waves, any electrons' heat and a film's interfaces are left out.", "known_error": "It usually reads low, and it failed its check on changes. For about 35 chalcogenide glasses and films at room temperature, it gave a median of about 0.75 of the measured value, and 0.6 to 1.15 for eight in ten. Most bulk selenides read about 0.7, as did Ge₂Sb₂Te₅, the best-measured film, while one laboratory's films and two Te-rich glasses mostly read high. It followed the changes among bulk Ge–Ga–Se glasses, but among like tellurides it did worse than assuming none. Other temperatures are unchecked, and many such glasses soften or crystallise below 600 K.", "cautions": ["Some of these results are doubtful; see the notes after them."], "at_300_k_w_per_m_k": 0.19, "along_x_y_and_z_at_300_k_w_per_m_k": [0.221, 0.158, 0.19], "by_temperature_w_per_m_k": {"100 K": 0.168, "150 K": 0.18, "200 K": 0.185, "250 K": 0.188, "300 K": 0.19, "400 K": 0.191, "500 K": 0.192, "600 K": 0.192}, "notes_on_the_results": {"cautions": ["In this cell, some interpolated modes away from Γ are imaginary, and are left out."]}}, "dielectric_response": {"method": "Perturbation theory in r²SCAN+rVV10 by our DFT code, on one shifted k-point, with the ions' part from the harmonic modes at Γ. One soft mode can dominate that part in a cell.", "known_error": "These weren't checked against measurements, and defect levels in a quenched cell's gap can inflate them. In 99 chalcogenide cells the electronic constant was a median 6% above that of a method in VASP, and the static one 9%. In this cell, the program warned that the k-points may be too few for this response.", "electronic_dielectric_constant": 9.45, "static_dielectric_constant": 14.6, "mean_born_charges_e": {"As": 0.69, "Ga": 2.65, "Ge": 2.42, "Se": -1.58}}, "run_times": ["r²SCAN+rVV10 relaxation, perturbation theory with a field and Allen–Feldman sums in our DFT code (100 atoms): 3,460 s on 16 vCPUs (AMD EPYC)."]}